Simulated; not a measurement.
{"formula": "MnPdAs", "space_group": "Pnma", "property": "Bader charges", "method": {"name": "r²SCAN, with Bader's analysis of the density", "program": "our DFT code", "known_error": "In our tests on over 100 crystals, our DFT code's and VASP's mean charges of an element differed by 0.01 e in the median, and by about 0.3 e at most, in perchlorates, where our DFT code's match a calculation with all the electrons."}, "notes": ["A Bader charge is not an oxidation state: in a salt it's usually smaller, and in an alloy it also counts how the atoms share the space.", "Our own script averages the atoms' charges, and gives any maximum of the density on a bond between two like atoms of a non-metal or metalloid to those atoms.", "Electrons between the atoms, as in an electride, count as an atom's unless the density has a maximum there.", "The remaining notes are on the crystal's structure and ground state.", "r²SCAN can give a metal moments that are too large, or that the real one lacks, and can choose the wrong order.", "r²SCAN's large moments on Mn made several metals' volumes over 5% too large in our tests."], "structure": {"cell": {"a": 6.459, "b": 3.869, "c": 7.7}, "sites": [["Mn", "4c", 0.0411, 0.25, 0.1864], ["Pd", "4c", 0.1402, 0.25, 0.571], ["As", "4c", 0.2354, 0.25, 0.8824]], "relaxed_in": "r²SCAN", "starting_structure": "a calculated one from the Open Quantum Materials Database"}, "values": {"mean_charges_e": {"Mn": 0.97, "Pd": -0.35, "As": -0.62}, "mean_basin_volumes_Å3": {"Mn": 12.1, "Pd": 17.2, "As": 18.8}}, "ground_state": {"method": "r²SCAN", "program": "our DFT code", "energy_above_hull_meV_per_atom": 30, "magnetic_order": "ferromagnetic"}, "run_times": {"this_property": ["Our DFT code, r²SCAN single point with Bader charges (12 atoms, 480 k-points, spin-polarised): 1.7 min on 16 vCPUs (Intel Xeon)."]}}